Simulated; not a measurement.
{"formula": "CdZnTe2", "space_group": "P-4m2", "property": "point defect", "of": {"defect": "Al on Zn's site"}, "method": {"name": "HSE06 supercell at one k-point, with the atoms held where r²SCAN+rVV10 left them after a search in PBEsol, and corrected for its size", "program": "VASP 6.6.1, with our DFT code for the band gap and the permittivities, and pydefect 0.10.1 for the correction", "known_error": "Twenty donors' levels were 0.13 eV from measured ones on average, but the eight deeper than 0.1 eV were 0.3 off and the worst 1.2."}, "notes": ["Charges from +1 to −1 were calculated, in a supercell of 48 atoms whose images lie 11.8 Å apart. There, at one mean-value k-point, away from Γ, VASP relaxed nine defect structures with PBEsol, and then, with r²SCAN+rVV10, the best at each charge that the defect held. A relaxation stops, often at its first step in the second functional, once it is predicted to gain under 4 meV more in the first or 8 meV in the second, and that gain is counted. One that runs out of steps may have up to 50 meV left. The size correction (after Kumagai and Oba) uses a static permittivity of 10.4 to 10.6 by axis.", "A DX centre isn't ruled out, since the search has missed that deep state of charge −1 in other such donors. Only the nearest neighbours are listed, so longer bonds may be left out.", "A shallow level's depth isn't the hybrid's own, since the model takes its mass and permittivity from the study in r²SCAN.", "The remaining notes are on the crystal's structure and ground state.", "The gap in r²SCAN+rVV10 is typically 20 to 30% too narrow, by our tests.", "With spin–orbit coupling a gap in r²SCAN+rVV10 is usually too narrow, so it needn't be nearer the real one than the gap without."], "values": {"host_band_gap_eV": 1.82, "stable_charges": [1, 0], "transition_levels": [{"charges": "+1/0", "above_valence_band_eV": 1.8, "below_conduction_band_eV": 0.01, "kind": "shallow donor"}]}, "structure": {"cell": {"a": 4.436, "c": 6.346}, "sites": [["Cd", "1a", 0, 0, 0], ["Zn", "1c", 0.5, 0.5, 0.5], ["Te", "2g", 0, 0.5, 0.2705]], "relaxed_in": "r²SCAN+rVV10", "starting_structure": "an ordered model of a disordered alloy, made by putting other elements into a structure from the Materials Project or the Crystallography Open Database and relaxing it with the learned potential PET-OMat"}, "ground_state": {"method": "r²SCAN+rVV10", "program": "our DFT code", "energy_above_hull_meV_per_atom": 12, "magnetic_order": "none"}, "notes_on_the_results": {"notes": ["VASP then ran HSE06 on two of the defect's structures and on the perfect cell, with the atoms held. Those are the states that were stable in r²SCAN or might become so, and the hybrid hasn't tested any other charge. The valence-band top is the perfect cell's highest level, moved by r²SCAN's step from its k-point to the true top, and the gap of 1.8 eV is HSE06's by our DFT code. These values leave out spin–orbit coupling, which narrows the ground state's gap by 0.27 eV.", "As the Fermi level rises through the gap, the defect's charge goes from +1 to 0. (+1/0) is shallow: no deeper state of its electron was found, and a hydrogen-like model with a calculated band mass of 0.12 free-electron masses binds it by roughly 0.015 eV. No negative state was found to be stable in the gap.", "Counting from the valence-band top, the study from r²SCAN+rVV10's energies, in the same gap, has (+1/0) shallow, about 0.015 eV from the conduction-band bottom by a hydrogen-like model.", "At a charge of +1, it has 4 Te at 2.66 Å, where Zn had 4 Te at 2.65 Å.", "The remaining notes are on the crystal's structure and ground state.", "Another structure of this formula, one from the Materials Project in space group I-42d, lies 8 meV per atom below the crystal."]}, "run_times": {"this_property": ["Our DFT code, r²SCAN single point, 2 runs (4 atoms): 5 s (72 k-points) and 7 s (294 k-points) on 4 vCPUs (AMD EPYC).", "Our DFT code, r²SCAN single point with band energies, 3 runs (4 atoms): from 4 s (72 k-points, bands at 13 k-points) to 10 s (72 k-points, bands at 66 k-points) on 4 vCPUs (AMD EPYC), summing to 18 s.", "Our DFT code, HSE06 single point with band energies (4 atoms, 108 k-points, bands at 2 k-points): 22 s on 16 vCPUs (Intel Xeon).", "Our DFT code, r²SCAN DFPT Γ-point phonons, permittivity and Born charges with their ground state (4 atoms, 245 k-points, 700-point k-mesh for the density and further k-points of its own for the field's response): 1.8 min on 4 vCPUs (Intel Xeon Platinum 8375C).", "pydefect, finite-size charge corrections, 16 runs: 1 to 3 s each on 4 vCPUs, summing to 33 s.", "Its runs, timed or not, include those on the perfect crystal, and the semilocal search for the defect's structures."]}}